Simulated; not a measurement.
{"formula": "Ce3Pt3In2Sn", "space_group": "Amm2", "property": "magnetic ground state among collinear orders", "method": {"name": "r²SCAN", "program": "dft", "known_error": "On compounds of Ce, Yb and the actinides in our tests, it told rightly whether a magnet has a net moment or is an antiferromagnet in 29 of 41, and gave moments to 30 of 43 that have no magnetic order. Its competing phases and elements may have used any of our builds. Put on one zero, their energies agreed within 0.13 meV per atom in nine of ten, but about one magnetic run in fifty ended in another state."}, "notes": ["The moments are spins alone, and a site's is that within a sphere whose radius is about 0.4 of its atom's shortest bond.", "A label such as Ce1 counts that element's sites, in the structure's order.", "The values with spin–orbit coupling rest on a further run, with no atom moved and the spins started along c. All the others leave it out. A small change in Ce's spin doesn't show that the coupling matters little.", "r²SCAN leaves the 4f electron of trivalent Ce at the Fermi level, which can make an insulator a metal. A partly filled 4f shell has several states in r²SCAN, and a calculation can end in one that is up to 0.1 eV per atom above the lowest.", "r²SCAN can give a metal moments that are too large, or that the real one lacks, and can choose the wrong order.", "The moment on Ce is the spin alone, without the orbital moment, which opposes the spin and is usually larger."], "caution": "Some of these results are doubtful; see the notes after them.", "structure": {"cell": {"a": 4.143, "b": 13.192, "c": 7.607}, "sites": [["Ce", "2a", 0, 0, 0], ["Ce", "4d", 0, 0.2076, 0.3789], ["Pt", "2a", 0, 0, 0.5819], ["Pt", "4e", 0.5, 0.1669, 0.0859], ["In", "4e", 0.5, 0.124, 0.7109], ["Sn", "2b", 0.5, 0, 0.3374]], "relaxed_in": "r²SCAN", "starting_structure": "a calculated one from the Open Quantum Materials Database"}, "values": {"magnetic_order": "antiferromagnetic", "kind_of_order_is_decided_in_this_method": false, "net_moment_μB_per_formula_unit": 0.0, "site_moments_μB": {"Ce1": [0.9, -0.9], "Ce2": [0.89, -0.89]}, "with_spin_orbit": {"sizes_of_spin_moments_μB": {"Ce": 0.85}}, "without_it_on_the_same_k_points": {"sizes_of_spin_moments_μB": {"Ce": 0.89}}, "list_of_orders": [{"order": "the ground state's order (spins opposed in all of the Ce2–Ce2 pairs at 3.96 Å, all of the Ce1–Ce1 pairs at 4.14 Å and none of the Ce1–Ce2 pairs at 5.46 Å)", "energy_meV_per_magnetic_atom": -0.8}, {"order": "spins opposed in none of the Ce2–Ce2 pairs at 3.96 Å, all of the Ce1–Ce1 pairs at 4.14 Å and none of the Ce1–Ce2 pairs at 5.46 Å", "energy_meV_per_magnetic_atom": -0.7}, {"order": "parallel spins", "energy_meV_per_magnetic_atom": 0}]}, "ground_state": {"method": "r²SCAN", "program": "dft", "energy_above_hull_meV_per_atom": 0}, "notes_on_the_results": {"notes": ["By their coarse meshes of k-points, the list's energies can be several meV off.", "The magnetic order is undecided, since the lowest states are too close to rank with confidence. One of them has a net moment of 2.8 μB per formula unit, and the values are for another. Spins are opposed in all of the Ce2–Ce2 pairs at 3.96 Å and in half of the Ce1–Ce2 pairs at 3.97 Å.", "This is the lowest state found from 11 collinear starts. The list's distances and energies, per Ce, are from rougher runs with fewer k-points, on the structure relaxed from parallel spins. With the full k-points, and relaxed only where that promised a gain, this state lies 0.3 meV per Ce below parallel spins. Relaxing this order promised next to no gain, so its structure is the one to which the parallel start relaxed. The list leaves out further states, from +0.3 up."]}}